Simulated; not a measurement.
{"formula": "CuAgZn6", "space_group": "Pmm2", "property": "plasma frequency and Fermi velocity", "method": {"name": "r²SCAN", "program": "The DFT code and BoltzTraP2 26.3.1", "known_error": "In our tests on 28 metals, its plasma frequencies missed the measured ones by 13% in the median and were mostly too high, most of all in the magnets Fe and FeSn, at 1.7 and 2.6 times the measured."}, "notes": ["BoltzTraP2 interpolated the bands from 777 irreducible k-points. The sums over the Fermi surface are at 300 K, without spin–orbit coupling. The plasma frequency is Drude's, unscreened. All electrons are taken to have one mean free path λ, which isn't calculated. Correlations that make electrons heavier are left out."], "values": {"plasma_frequency_eV": 7.94, "rms_fermi_velocity_1e5_m_per_s": 12.6, "resistivity_times_mean_free_path_1e-16_ohm_m2": 10.2, "lowest_plasma_frequency_eV": 7.42, "highest_plasma_frequency_eV": 8.66, "resistivity_times_mean_free_path_along_best_axis_1e-16_ohm_m2": 9.1, "resistivity_times_mean_free_path_along_worst_axis_1e-16_ohm_m2": 11.0}, "structure": {"cell": {"a": 4.293, "b": 5.521, "c": 4.72}, "sites": [["Cu", "1a", 0, 0, 0], ["Ag", "1d", 0.5, 0.5, 0.3289], ["Zn", "1b", 0, 0.5, 0.9753], ["Zn", "1c", 0.5, 0, 0.3142], ["Zn", "2g", 0, 0.2358, 0.496], ["Zn", "2h", 0.5, 0.2398, 0.8298]], "relaxed_in": "r²SCAN", "starting_structure": "a calculated one from the Open Quantum Materials Database"}, "ground_state": {"method": "r²SCAN", "program": "dft", "energy_above_hull_meV_per_atom": 12, "magnetic_order": "none"}, "notes_on_the_results": {"notes": ["The plasma frequency is 8.66 eV along a, 7.69 along b and 7.42 along c, with a root mean square of 7.94. On their own k-mesh, these sums have 0.21 states per eV and atom at the Fermi level.", "The resistivity times λ is 9.10 × 10⁻¹⁶ Ω m² along a, 10.9 along c and 11.0 along b, with a harmonic mean of 10.2."]}, "run_times": {"this_property": ["r²SCAN single point with band energies (8 atoms, 420 k-points, bands at 120 k-points): 24 s on 4 vCPUs (AMD EPYC).", "r²SCAN single point with band energies, 4 runs (8 atoms, 420 k-points): from 15 s (bands at 300 k-points) to 21 s (bands at 777 k-points) on 16 vCPUs (AMD EPYC), summing to 69 s.", "BoltzTraP2, band interpolation and Boltzmann transport, 3 runs (8 atoms): from 6 s (4 bands, 120 irreducible k-points) to 9 s (5 bands, 777 irreducible k-points) on 4 vCPUs (AMD EPYC), summing to 22 s.", "Together these used 21 vCPU-minutes."]}}